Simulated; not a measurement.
{"formula": "Y5Co3", "space_group": "I4/mcm", "property": "Bader charges", "method": {"name": "r²SCAN, with Bader's analysis of the density", "program": "our DFT code", "known_error": "In our tests on over 100 crystals, our DFT code's and VASP's mean charges of an element differed by 0.01 e in the median, and by about 0.3 e at most, in perchlorates, where our DFT code's match a calculation with all the electrons."}, "notes": ["Sites are numbered by element in the order of the structure's list, and are given only where an element's atoms differ by 0.05 e or more.", "A Bader charge is not an oxidation state: in a salt it's usually smaller, and in an alloy it also counts how the atoms share the space.", "Our own script averages the atoms' charges, and gives any maximum of the density on a bond between two like atoms of a non-metal or metalloid to those atoms.", "Electrons between the atoms, as in an electride, count as an atom's unless the density has a maximum there.", "The remaining notes are on the crystal's structure and ground state.", "r²SCAN puts the magnetic metals Cr, Fe and Co too low in energy beside many of their compounds, so one that has been made can seem unstable, most of all where that element is among its competing phases.", "r²SCAN can give a metal moments that are too large, or that the real one lacks, and can choose the wrong order."], "structure": {"cell": {"a": 7.139, "c": 14.472}, "sites": [["Y", "4c", 0, 0, 0], ["Y", "16l", 0.1764, 0.6764, 0.1458], ["Co", "4a", 0, 0, 0.25], ["Co", "8h", 0.3924, 0.8924, 0]], "relaxed_in": "r²SCAN", "starting_structure": "a calculated one from the Alexandria database"}, "values": {"mean_charges_e": {"Y": 1.26, "Co": -2.11}, "charges_of_unlike_sites_e": {"Co1": -2.62, "Co2": -1.85}, "mean_basin_volumes_Å3": {"Y": 19.2, "Co": 29.4}}, "ground_state": {"method": "r²SCAN", "program": "our DFT code", "energy_above_hull_meV_per_atom": 72, "magnetic_order": "ferrimagnetic"}, "run_times": {"this_property": ["Our DFT code, r²SCAN single point with Bader charges (16 atoms, 256 k-points, spin-polarised): 49 s on 16 vCPUs (AMD EPYC)."]}}